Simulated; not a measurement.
{"formula": "Y3FeIn2Al3", "space_group": "P-62m", "property": "electric field gradients and quadrupole couplings", "method": {"name": "r²SCAN", "program": "dft", "known_error": "In our tests on 74 crystals, none a known magnet or with a U, 83 quadrupole couplings lay typically 10% from the measured ones, but small ones can be far off, and in four salts with nearly degenerate d orbitals Fe's Mössbauer splittings were mostly 1.6 to 3 times too large."}, "notes": ["The gradients are for atoms at rest. Vzz is the tensor's principal value of largest size. A coupling is the size of eQVzz/h, for the isotope's tabulated quadrupole moment Q (Stone, IAEA, INDC(NDS)-0833, 2021).", "Spin–orbit coupling is left out, which can move the gradients at and beside In. In our tests it moved some heavy elements' by next to nothing, and Bi's in Bi₂Se₃ by over half.", "The remaining notes are on the crystal's structure and ground state.", "r²SCAN puts the magnetic metals Cr, Fe and Co too low in energy beside many of their compounds, so one that has been made can seem unstable, most of all where that element is among its competing phases.", "r²SCAN can give a metal moments that are too large, or that the real one lacks, and can choose the wrong order."], "caution": "Some of these results are doubtful; see the notes after them.", "structure": {"cell": {"a": 7.187, "c": 4.378}, "sites": [["Y", "3f", 0.4021, 0, 0], ["Fe", "1a", 0, 0, 0], ["In", "2d", "1/3", "2/3", 0.5], ["Al", "3g", 0.7753, 0, 0.5]], "relaxed_in": "r²SCAN", "starting_structure": "a calculated one from the Alexandria database"}, "values": {"sites": {"Y": {"Vzz_1e21_V_per_m2": -4.81, "asymmetry": 0.42}, "Fe": {"Vzz_1e21_V_per_m2": -1.7, "asymmetry": 0.6}, "In": {"Vzz_1e21_V_per_m2": -13.2, "asymmetry": 0.07, "isotope": "115In", "quadrupole_coupling_size_MHz": 247, "highest_NQR_line_MHz": 41.1}, "Al": {"Vzz_1e21_V_per_m2": -1.56, "asymmetry": 0.16, "Vzz_axis": "along c", "isotope": "27Al", "quadrupole_coupling_size_MHz": 5.54, "highest_NQR_line_MHz": 1.65}}}, "ground_state": {"method": "r²SCAN", "program": "dft", "energy_above_hull_meV_per_atom": 69, "magnetic_order": "antiferromagnetic"}, "notes_on_the_results": {"notes": ["By Löwdin's projections, Al's p orbital along the axis of Vzz holds 0.95 electrons, and the two across it 0.73 each on average. These counts move charge from anions to cations, so they compare only between sites with like neighbours, and to about 0.03 electron. In our tests such counts followed large changes of a gradient, but not always those of about 10%.", "At Y, Fe and In, a coarser mesh of k-points may change the gradient by up to a quarter, or by 0.04 × 10²¹ V/m² where it is small.", "The gradients are those of the magnetic state, whose order, uneven filling of the orbitals or slight distortion can give a site a gradient or an asymmetry that the structure's symmetry forbids. Where it makes a site's atoms differ, the largest is given. Vzz runs from −1.56 to −1.49 at Al and from −4.81 to −3.72 at Y. An NQR line leaves out the hyperfine field of that order, which would split it.", "The remaining notes are on the crystal's structure and ground state.", "In its magnetic order, a distortion shifts atoms by up to 0.04 Å, which is averaged out in the structure that is given."]}, "run_times": {"this_property": ["r²SCAN single point with electric field gradients, 2 runs (18 atoms, spin-polarised): 58 s (240 k-points) and 83 s (504 k-points) on 16 vCPUs (AMD EPYC).", "r²SCAN single point (18 atoms, 240 k-points, spin-polarised): 71 s on 16 vCPUs (AMD EPYC).", "Together these used 57 vCPU-minutes."]}}